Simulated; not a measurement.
{"subject": "Diffusion of one Ru adatom on Co(0001) with Cu in a quarter of its top layer", "series": ["Adatoms on Co(0001) with Cu in a quarter of its top layer, in which the adatom changes", "Ru adatoms on Co(0001), with a solute in a quarter of its top layer, in which the solute changes"], "substrate": "The cell has Co₆₀Cu₄ and one adatom, in 10.06 × 10.06 Å at 60°, and is 22.0 Å high. It was cut from the hcp crystal (a = 2.516 Å in RPBE, and r²SCAN+rVV10's c/a of 1.626), with close-packed rows along x, and its lowest 32 atoms are held. The added element's arrangement is a chosen model, p(2×2), and wasn't compared with others, such as mixed, clustered or misfitted ones. In RPBE the slab's moments of over 0.3 μB are all parallel. The clean slab was relaxed in each semilocal method, also from one random shake, which found nothing lower by over 0.02 eV. No other reconstruction was tried, whatever the real face does.", "method": {"RPBE": "Plane-wave PAW in the DFT code, with a cutoff of 420 eV (the middle of a smooth one), 3 × 3 k-points centred on Γ, Gaussian smearing of 0.15 eV extrapolated to zero, and a dipole correction. Spin is collinear, with a free moment. Each site and saddle is converged to 0.03 eV/Å on DFT's own forces, and each saddle's DFT curvature along its path is negative or nearly zero, unless a doubt says otherwise. Forces had an SCF tolerance of 1e-6 eV an atom, which is looser than the default. Each energy had the default, and the program's search for lower electronic states. In a magnetic slab that search keeps the order of the slab's moments.", "r²SCAN+rVV10": "Converged in the same way at its own lattice constant (-2.1%), with a cutoff of 510 eV. RPBE's points didn't give its barriers, so it had a search of its own, from those paths.", "search": "The learned potential PET-OMat-S v1.0.0, corrected to this case's 15 RPBE points, proposed the structures. From 10 unlike places it found 2 sites and traced 1 path between sites, and 5 exchanges with one surface atom, of which DFT followed the lowest if it came within about 0.6 eV of the hops. Every energy here is DFT's, but which sites a saddle joins, and the stability of each point in other directions, rest on that corrected potential. An exchange that DFT didn't follow can still end far below the adatom's lowest site.", "left_out": "The energies have no zero-point or thermal part, and no spin–orbit coupling. The cell is neutral, and the surface has no defects but those named."}, "known_errors": ["No measurement on a strained, capped, alloyed or partly covered metal was compared. Against 87 measured barriers on flat faces, mostly of metals, r²SCAN+rVV10's median error is 26% (0.08 eV), more often too high than too low, which misses our mark of 20%. Between cases that share an adatom or a substrate and differ by over 0.1 eV, it has the right order in 169 of 186 pairs, with a mean error of 47% of the mean difference. The measurements have errors too, and those of different laboratories sometimes differ severalfold. On the 67 that all three have, the median errors are 25% in r²SCAN+rVV10, 26% in PBEsol and 19% in RPBE.", "Against 26 measured adsorption energies of metal atoms, nearly all on metals, r²SCAN+rVV10's median error is 26% (0.53 eV; always guessing the measured median gives 15%), and it binds too strongly in 21. That misses our mark of 10%.", "A harder search from other starts, begun on another potential, was made for 24 random cases of this sort. It changed none of 31 barriers by over 0.03 eV, and 2 more had a value in only one of the searches. Rearranged structures are only met by chance, and it met one over 0.1 eV below the usual search's lowest in 1 of those cases. In one its lowest site was 1.6 eV (20%) higher.", "In 15 random cases on flat metals, two more layers with a finer k-mesh and more vacuum changed barriers by a mean of 0.01 eV (2% of their mean size) and at most 0.03 eV, and adsorption energies by a mean of 0.04 eV (1% or less of their mean size) and at most 0.14 eV. In 1 case the larger cell gave no barrier. In one more the two cells' lowest sites were unlike structures, 2.8 eV apart.", "In 11 random cases on flat metals, a wider cell changed barriers by a mean of 0.01 eV (3% of their mean size) and at most 0.07 eV, and adsorption energies by a mean of 0.04 eV (1% of their mean size) and at most 0.11 eV. In one more the two cells' lowest sites were unlike structures, 1.1 eV apart."], "meanings": "An adsorption energy is from the clean slab and the free atom, and is negative where the atom binds. A barrier for hopping is the highest saddle on the lowest route that was found from the adatom's lowest site to a copy of it, less that site's energy. A structure counts as rearranged, and not as a site, if an atom of the slab has left its place, or if the adatom lies over 2 Å below where it would touch the slab from above (by covalent radii).", "energies_eV": {"barrier for hopping, in the easiest direction": {"RPBE": 0.607, "r²SCAN+rVV10": 0.626}, "adsorption energy": {"RPBE": -4.183, "r²SCAN+rVV10": -4.952}}, "rates_per_second": {"about": "At 25, 100, 250 and 400 °C, for crossing one copy of that saddle from the site that its barrier counts from, by transition-state theory with no tunnelling or recrossing. Every method takes RPBE's prefactors, which treat the adatom alone, on a held slab, as a quantum harmonic oscillator. The prefactors haven't been checked against measurements, and an error of 0.1 eV in a barrier changes a rate 49-fold at 25 °C and 5.6-fold at 400 °C.", "hopping, in the easiest direction": {"prefactor": "1.9e12, 1.9e12, 1.9e12, 1.9e12 (from vibrations of 2.5, 2.5 and 5.5 THz at the site, and 3.4 and 5.5 THz across the saddle)", "RPBE": "1.0e2, 1.2e4, 2.6e6, 5.3e7", "r²SCAN+rVV10": "4.9e1, 6.5e3, 1.7e6, 3.8e7"}}, "routes_in_RPBE": {"barrier for hopping, in the easiest direction": "Routes of this height span the whole plane. On the corrected potential one of them has 2 moves, of 2.9 and 2.9 Å, and advances by (-2.5, 4.3) Å."}, "sites_and_saddles_in_RPBE": {"lowest site": {"place": "an hcp hollow (above an atom of the second layer)", "nearest_neighbours_A": "3 Co at 2.37", "height_over_the_clean_slab's_outermost_atom_A": 1.62, "most_displaced_atom_of_the_slab": "Co, by 0.08 Å", "adatom's_Bader_charge_e": -0.11, "adatom's_Hirshfeld_moment_muB_along_the_top_layer's": 2.03, "change_in_the_work_function_eV": -0.39, "atoms_around_the_adatom_A": "Ru 0.00 0.00 0.00; Co -1.33 -0.77 -1.80; Co 0.00 1.54 -1.80; Co 1.33 -0.77 -1.80; Cu -2.50 1.44 -1.55; Cu 0.00 -2.88 -1.55; Cu 2.50 1.44 -1.55; Co 0.00 0.00 -3.78"}, "saddle of the hop": {"energy_over_the_lowest_site_eV": 0.607, "place": "0.3 Å from a bridge", "nearest_neighbours_A": "1 Co at 2.27, 1 Cu at 2.41", "height_over_the_clean_slab's_outermost_atom_A": 1.7, "most_displaced_atom_of_the_slab": "Co, by 0.16 Å", "adatom's_Bader_charge_e": -0.07, "adatom's_Hirshfeld_moment_muB_along_the_top_layer's": 2.2, "change_in_the_work_function_eV": -0.46, "adatom's_rough_share_of_the_motion_along_the_path": 0.9, "atoms_around_the_adatom_A": "Ru 0.00 0.00 0.00; Co 0.53 -0.97 -1.98; Cu -0.84 1.39 -1.78; Co 1.67 1.27 -1.75; Co -1.98 -0.86 -1.76; Co 3.00 -0.89 -1.88; Co -0.78 -3.06 -1.89; Cu 1.74 -3.08 -1.69; Co -0.79 -0.15 -3.87; Co 0.48 3.50 -1.89; Co -3.32 1.32 -1.89"}, "other site 1": {"energy_over_the_lowest_site_eV": 0.005, "place": "an fcc hollow (above no atom of the second layer)", "nearest_neighbours_A": "3 Co at 2.37", "height_over_the_clean_slab's_outermost_atom_A": 1.65, "most_displaced_atom_of_the_slab": "Cu, by 0.07 Å", "adatom's_Bader_charge_e": -0.1, "adatom's_Hirshfeld_moment_muB_along_the_top_layer's": 2.08, "change_in_the_work_function_eV": -0.42, "atoms_around_the_adatom_A": "Ru 0.00 0.00 0.00; Co -1.31 0.76 -1.83; Co 1.31 0.76 -1.83; Co 0.00 -1.51 -1.83; Cu 0.00 2.89 -1.58; Cu 2.50 -1.44 -1.58; Cu -2.50 -1.44 -1.58; Co -1.27 -0.73 -3.79; Co 0.00 1.46 -3.79; Co 1.27 -0.73 -3.79"}}, "in_the_other_searches": {"r²SCAN+rVV10": {"lowest site": {"place": "an fcc hollow (above no atom of the second layer)", "nearest_neighbours_A": "3 Co at 2.35", "size_of_the_adatom's_moment_muB": 2.38}, "saddle of the easiest hop": {"place": "0.4 Å from a bridge", "nearest_neighbours_A": "1 Co at 2.25, 1 Cu at 2.39, 1 Co at 2.68", "size_of_the_adatom's_moment_muB": 2.48}}}, "clean_surface": {"work_function_eV": {"RPBE": 4.69, "r²SCAN+rVV10": 4.99}, "top_layer's_d_band_centre_from_the_Fermi_level_eV": {"RPBE": {"Co": -1.37, "Cu": -2.53}}, "largest_Hirshfeld_moment_of_an_atom_muB": {"RPBE": 1.8, "r²SCAN+rVV10": 1.89}}, "free_atom": {"moment_muB": {"RPBE": 4.0, "r²SCAN+rVV10": 4.0}}, "run_times": ["r²SCAN+rVV10 relaxation of a bulk metal in the DFT code (2 atoms): 14 s on 8 vCPUs (AMD EPYC).", "r²SCAN+rVV10 relaxation of a clean slab (64 atoms): 340 s on 16 vCPUs (AMD EPYC).", "RPBE relaxation of a bulk metal in the DFT code (2 atoms): 13 s on 8 vCPUs (AMD EPYC).", "RPBE relaxation of a clean slab, 2 runs (64 atoms): 66 to 276 s each on 16 vCPUs (AMD EPYC, Intel Xeon).", "search for sites and paths on the learned potential PET-OMat-S v1.0.0 (65 atoms): 218 s on 8 vCPUs (AMD EPYC).", "RPBE single points that steer the search in the DFT code, 4 runs (65 atoms): 104 to 270 s each on 16 vCPUs (Intel Xeon, Intel Xeon 6975P-C).", "search for sites and paths on the learned potential PET-OMat-S v1.0.0, corrected to the DFT points so far, 4 runs (65 atoms): 100 to 264 s each on 8 vCPUs (AMD EPYC).", "RPBE points that settle a minimum, and its search for lower states, in the DFT code, 2 runs (65 atoms): 181 to 552 s each on 16 vCPUs (AMD EPYC, Intel Xeon).", "RPBE points that settle a saddle, and its search for lower states, in the DFT code (65 atoms): 318 s on 16 vCPUs (Intel Xeon).", "RPBE single point of a clean slab, with the search for lower states, in the DFT code (64 atoms): 149 s on 16 vCPUs (AMD EPYC).", "RPBE states of a free atom in the DFT code (1 atoms): 16 s on 8 vCPUs (AMD EPYC).", "RPBE single points for the adatom's vibrations in the DFT code, 2 runs (65 atoms): 228 to 280 s each on 16 vCPUs (AMD EPYC).", "r²SCAN+rVV10 single point of a clean slab, with the search for lower states, in the DFT code (64 atoms): 816 s on 16 vCPUs (Intel Xeon).", "r²SCAN+rVV10 states of a free atom in the DFT code (1 atoms): 43 s on 8 vCPUs (AMD EPYC).", "r²SCAN+rVV10 points that settle a minimum, and its search for lower states, in the DFT code, 2 runs (65 atoms): 634 to 703 s each on 16 vCPUs (Intel Xeon).", "r²SCAN+rVV10 points that settle a saddle, and its search for lower states, in the DFT code (65 atoms): 782 s on 16 vCPUs (AMD EPYC).", "r²SCAN+rVV10 single points that steer the search in the DFT code, 3 runs (65 atoms): 86 to 301 s each on 16 vCPUs (AMD EPYC, AMD EPYC 9755, Intel Xeon)."]}